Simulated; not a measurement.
{"fragment": "Al(CH3)2ClI", "formula": "AlC2H6ClI", "face": "θ-CuAl₂(001)", "about": "Part of a network of reactions for the thermal atomic layer deposition of CuAl2 on itself. The slab was cut from the crystal at rev-vdW-DF2's lattice (a = 6.044, c = 4.870 Å), and is 7.1 Å thick, with its lowest 55% of atoms held and Al outermost. In rev-vdW-DF2 it had the lowest surface energy of 29 endings of 9 low-index faces that aren't polar, each in its smallest cell, at chemical potentials midway between those of the film's equilibria with its two neighbouring solids. In rev-vdW-DF2's tests of this slab with Cl, CO and an adatom, a finer k-mesh than the energies' moved an energy of adsorption by up to 0.07 eV (5.8%), a wider cell (where the site was the same) by 0.02 eV (1.8%), and more held layers by 0.10 eV (8.0%), where the percentages are of those energies' mean size. The film is taken to be this form of the crystal, though it may grow in another, or be amorphous.", "method": "Plane-wave PAW DFT. rev-vdW-DF2 made the structures and vibrations, from starts that learned potentials proposed, and r²SCAN+rVV10, optB88-vdW and RPBE are single points on those structures. optB88-vdW is close kin to rev-vdW-DF2, so their agreement shows little, and RPBE has no dispersion, so it binds large fragments too weakly. A star marks what is adsorbed. Each fragment is alone in its cell on a clean face, where a film that grows is crowded and rough. Energies are electronic, with no zero-point energy unless they say so. The slab is Al64Cu24, with its lowest 48 atoms held, in a cell of 1.46 nm² by 27.5 Å, with a dipole correction. Its k-mesh is 3×3 for structures and 3×3 for energies, which are extrapolated from a Gaussian smearing of 0.2 eV. Each energy had a search for lower electronic states. rev-vdW-DF2's also tested for a magnet, and the other methods have spin only where it found one. Free molecules and solids were relaxed in rev-vdW-DF2 too, in cells and meshes of their own, and each method has one cutoff for them and the slab. Atoms count as bonded within 1.22 times the sum of their covalent radii plus 0.1 Å, and hollows of different stacking aren't told apart. Wavenumbers are with the slab held still, so by the reduced mass the stretch of a bond to one of its atoms is too low, by up to about half where that atom is much the lighter.", "search": "The learned potential PET-MAD relaxed 112 starts, which were made by docking it at random sites. It then tried 96 changes to the lowest. Another learned potential relaxed 144 more starts. DFT relaxed 5 of the proposed structures.", "known_errors": ["Against 9 binding energies of H, O and small molecules on Ru, Rh and Ir, derived from measurements, the mean absolute error was 0.33 eV (29% of the mean size) in rev-vdW-DF2, 0.49 (43%) in r²SCAN+rVV10, 0.33 (29%) in optB88-vdW and 0.29 (25%) in RPBE. In rev-vdW-DF2, all of them were too strong. RPBE's error is mostly that of NH₃ and two alkanes, which it binds too weakly or not at all. In rev-vdW-DF2, 7 differences between them of over 0.2 eV (0.61 on average) were 25% off, and 100% had the right sign. So rev-vdW-DF2 missed our pass mark (0.2 eV and 25%, with differences under 50% off and 85% right in sign). Trends between faces are barely tested. No measured case had a halogen, a precursor or a large ligand, or was on Mo or a compound.", "In all 26 whole reactions that were checked against tabulated enthalpies (of metal halides, carbonyls and RuO₄), all four methods put the way from the gaseous precursor to the film too far uphill, by a mean 1.6 to 1.9 eV a molecule (47% to 57% of the mean size). Their spread doesn't show this error, and how it's shared among the steps is unknown.", "A random 75 early fragments were searched again, about three times as hard and from another seed. In rev-vdW-DF2 that found a state over 0.1 eV lower (3% of a mean formation energy) in 6 of them, by at most 0.8 eV. The larger ones among them had had about 50 to 65 starts on PET-MAD, where later ones have 112."], "first_starts_that_became_something_else_on_PET-MAD": {"Al(CH3)2Cl* + I*": 47, "Al(CH3)ClI* + CH3*": 13, "Al(CH3)2I* + Cl*": 9}, "formation_energy_eV": {"reaction": "Al(solid) + 2 CH4(g) + HCl(g) + HI(g) → Al(CH3)2ClI* + 2 H2(g)", "rev-vdW-DF2": -2.77, "r²SCAN+rVV10": -2.82, "optB88-vdW": -3.16, "RPBE": -1.65, "range": "1.51 eV, 58% of their mean size (0.39 eV without RPBE)", "signs": "agree"}, "in_rev-vdW-DF2": {"bonded": "Cl to 1 Al; I to 1 Al", "bonds_to_the_slab_Å": {"Cl10–Al(s)": [2.42], "I11–Al(s)": [2.82]}, "own_bonds_Å": {"Al1–C2": 1.96, "Al1–C6": 1.96, "Al1–Cl10": 2.31, "Al1–I11": 2.71}, "bader_charge_e": -0.87, "bader_charges_e": {"Al1": 2.24, "C2": -0.71, "C6": -0.72, "Cl10": -0.89, "I11": -0.75}, "work_function_eV": {"clean": 4.06, "with_it": 4.25}, "largest_move_of_a_slab_atom_Å": 0.31, "wavenumbers_cm-1": "21 23 31 52 67 88 96 112 122 126 131 167 189 232 303 559 589 613 673 689 701 1179 1187 1384 1394 1402 1406 2907 2929 2976 2985 3000 3016", "poses_and_their_eV_above_it_on_the_structures_mesh": [["Cl to 1 Al; I to 1 Al", 0.0], ["Cl to 1 Al; I to 1 Al", 0.02], ["Al to 2 Al; C to 1 Al; Cl to 1 Al; I to 1 Al", 0.08]], "structure_Å": "Al1 0.00 0.00 3.90; C2 -0.39 0.64 5.70; H3 0.41 0.36 6.40; H4 -0.51 1.73 5.74; H5 -1.32 0.19 6.08; C6 0.24 -1.89 3.43; H7 0.64 -2.43 4.30; H8 -0.72 -2.37 3.16; H9 0.93 -2.07 2.59; Cl10 -1.61 0.98 2.56; I11 2.13 1.43 3.03; Al(s) -1.03 0.75 0.23; Al(s) 1.98 1.70 0.23"}, "run_times": ["a search for a fragment's poses with the learned potential PET-MAD (99 atoms): 742 s on 16 vCPUs (AMD EPYC).", "relaxations with a learned potential, and not DFT (99 atoms): 23 s on one shared H100.", "rev-vdW-DF2 relaxation of a slab, 6 runs (88 to 99 atoms): 45 to 479 s each on 16 vCPUs (AMD EPYC).", "rev-vdW-DF2 single point on a slab, with a search for lower electronic states, 3 runs (88 to 99 atoms): 40 to 383 s each on 16 vCPUs (AMD EPYC).", "r²SCAN+rVV10 single point on a slab, with a search for lower electronic states, 2 runs (88 to 99 atoms): 124 to 233 s each on 16 vCPUs (AMD EPYC).", "optB88-vdW single point on a slab, with a search for lower electronic states, 2 runs (88 to 99 atoms): 56 to 96 s each on 16 vCPUs (AMD EPYC).", "RPBE single point on a slab, with a search for lower electronic states, 2 runs (88 to 99 atoms): 32 to 62 s each on 16 vCPUs (AMD EPYC).", "rev-vdW-DF2 force constants of an adsorbate by finite differences in the DFT code, 2 runs (99 atoms): 1,188 to 1,680 s each on 16 vCPUs (AMD EPYC)."]}